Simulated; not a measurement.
{"formula": "SmCrS3", "space_group": "Pnma", "property": "altermagnetism and spin splitting", "method": {"name": "r²SCAN", "program": "our DFT code", "known_error": "Its classing of a given order agreed with a second analysis for all 137 antiferromagnets in our tests, so it is as sure as the calculated order and structure."}, "notes": ["In the calculated order, spins are opposed in all of the Cr–Cr pairs at 3.31 Å and in none at 3.75 Å. The real crystal's pattern can be another.", "The class leaves out the moments of the 4f electrons that are held in the core, and so holds only while those have no order of their own.", "The remaining notes are on the crystal's structure and ground state.", "The measured crystal that matches it was made under high pressure, and may be only metastable at normal pressure.", "Sm is calculated as trivalent, with its 4f electrons held in the core, so their moment and levels are left out. Its PAW file is pslibrary's, regenerated with an added f projector that was set by agreement with VASP.", "Sm's empty 4f level may really lie below the conduction band, and narrow the gap.", "r²SCAN can choose the wrong magnetic order, or give one to a crystal that really has none."], "caution": "The crystal's structure or ground state is in some doubt; see the notes after the results.", "values": {"is_altermagnet_without_4f_moments": false, "largest_spin_moment_within_a_sphere_without_4f_moments_μB": 2.7, "best_other_order_less_best_altermagnet_meV_per_magnetic_atom": -4.7}, "structure": {"cell": {"a": 7.668, "b": 3.749, "c": 13.037}, "sites": [["Sm", "4c", 0.0908, 0.25, 0.1712], ["Cr", "4c", 0.345, 0.25, 0.949], ["S", "4c", 0.1943, 0.25, 0.7894], ["S", "4c", 0.3394, 0.25, 0.5058], ["S", "4c", 0.4833, 0.25, 0.1113]], "relaxed_in": "r²SCAN", "starting_structure": "a measured one from the Crystallography Open Database"}, "ground_state": {"method": "r²SCAN", "program": "our DFT code", "energy_above_hull_meV_per_atom": 0, "magnetic_order_without_4f_moments": "antiferromagnetic"}, "notes_on_the_results": {"notes": ["It isn't an altermagnet, since an inversion takes one spin's atoms to the other's, which makes the two spins' bands the same at every k-point. Of the orders that were searched, the best altermagnet lies 4.7 meV per Cr higher. That compares the best order of each sort on the structure and k-points of the search's rougher runs, and so leaves out what each gains by relaxing.", "The remaining notes are on the crystal's structure and ground state.", "Against the structure on which the magnetic orders were first compared, the lowest one's relaxation strains the crystal by up to 1.6% and shifts atoms by up to 0.07 Å.", "Without a U, the gap in r²SCAN of a compound with moments on an open d shell can be several times too narrow."]}}